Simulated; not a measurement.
{"formula": "NiRh4Ga3", "space_group": "Pmmm", "property": "magnetic moments under pressure", "method": {"name": "r²SCAN, from cells of slightly less and more volume with the shape and atoms relaxed, at 0 K", "program": "dft", "known_error": "In our tests of r²SCAN on three strongly magnetic metals, the net moment's fall with pressure was within 12% of the measured one in two of them, but three times too small in YFe₂, and in 29 crystals whose d ln m/d ln V was 1 or more, another meta-GGA found no magnetic order in half, and typically differed by a factor of two in the rest."}, "notes": ["The remaining notes are on the crystal's structure and ground state.", "r²SCAN can give a metal moments that are too large, or that the real one lacks, and can choose the wrong order."], "structure": {"cell": {"a": 2.991, "b": 4.202, "c": 8.429}, "sites": [["Ni", "1a", 0, 0, 0], ["Rh", "1f", 0.5, 0.5, 0], ["Rh", "1h", 0.5, 0.5, 0.5], ["Rh", "2s", 0.5, 0, 0.2528], ["Ga", "1c", 0, 0, 0.5], ["Ga", "2r", 0, 0.5, 0.2417]], "relaxed_in": "r²SCAN", "starting_structure": "a calculated one from the Alexandria database"}, "values": {"log_moment_slope_with_log_volume": 0.61, "hydrostatic_bulk_modulus_GPa": 216}, "ground_state": {"method": "r²SCAN", "program": "dft", "energy_above_hull_meV_per_atom": 13, "magnetic_order": "ferromagnetic"}, "notes_on_the_results": {"notes": ["With 2% less and more volume (steps of 0.02 in ln V), and the shape and atoms relaxed, in the same magnetic order, the pressure changes by +4.53 and −4.10 GPa, which is a bulk modulus of 216 GPa. Each 1% of volume changes a by 0.33%, b by 0.32% and c by 0.35%.", "The integral of the spin density's size, which is 0.26 μB per atom, changes by −1.24% when squeezed and by +1.19% when stretched, so d ln m/d ln V is 0.61. The net moment changes by −0.013 and +0.012 μB per formula unit.", "The remaining notes are on the crystal's structure and ground state.", "The crystal lies 13 meV per atom above another structure of this formula, one built by analogy with a form of ErRh₄Ga₃, in space group R-3m."]}, "run_times": {"this_property": ["r²SCAN relaxation in a fixed cell, 8 runs (8 atoms, 840 k-points, spin-polarised): from 20 s (1 step) to 30 s (4 steps) on 16 vCPUs (AMD EPYC), summing to 3.5 min."]}}